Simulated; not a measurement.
{"formula": "Y4Ru3Zn", "space_group": "P4/mmm", "property": "optical response and colour of a metal", "method": {"name": "r²SCAN", "program": "dft", "known_error": "In our tests on 21 metals, its reflectance near 633 nm missed the measured one by 4 percentage points in the median, but by 19 to 28 in copper, TiN and AuAl₂, and in an earlier test by 38 in VN."}, "notes": ["The spectrum is that of independent particles, without local fields or spin–orbit coupling. The free electrons' damping isn't calculated, but taken as 0.1 eV. The transitions between bands are smeared by 0.1 eV, and their lifetimes, which would smooth peaks and dips, are left out.", "A reflectance is a flat surface's at normal incidence, and the colour is that of its mirror reflection in daylight. They and ε are means over polarisations. The film is free-standing and has that mean ε, and the sunlight is AM1.5G. The sphere is far smaller than the wavelength, and a value for a range is a mean over photon energy.", "The lowest plasmon is taken as the first energy at which ε₁ rises through zero with an ε₂ under 2, or under 5 if that zero is sharp. The strongest peak of energy loss can lie far higher. Over 8 eV ε₁ often grazes zero, so the plasmon can be many eV wide, and another zero could have counted. Its energy hasn't been tested against measurement."], "structure": {"cell": {"a": 4.836, "c": 6.903}, "sites": [["Y", "4i", 0, 0.5, 0.2419], ["Ru", "1a", 0, 0, 0], ["Ru", "1b", 0, 0, 0.5], ["Ru", "1c", 0.5, 0.5, 0], ["Zn", "1d", 0.5, 0.5, 0.5]], "relaxed_in": "r²SCAN", "starting_structure": "a calculated one from the Alexandria database"}, "values": {"unscreened_plasma_energy_of_free_electrons_eV": 4.34, "least_unscreened_plasma_energy_over_polarisations_eV": 3.94, "polarisation_of_plasmon_and_onset": "along c", "lowest_plasmon_eV": 11.49, "interband_onset_eV": null, "reflectance_percent": {"450 nm": 42, "550 nm": 52, "633 nm": 54, "650 nm": 54}, "permittivity_at_633_nm": {"ε1": -2.3, "ε2": 17}, "interband_ε2": {"0.5 eV": 76, "0.75 eV": 55, "1 eV": 29, "1.25 eV": 21, "1.5 eV": 19, "2 eV": 16, "3 eV": 12, "5 eV": 9.8}, "plasmonic_quality_−ε1/ε2_at_633_nm": 0.14, "colour_CIELAB": {"L*": 77, "a*": 0, "b*": 8, "C*": 8}, "sunlight_absorbed_by_an_opaque_piece_percent": 41, "daylight_through_a_10_nm_film_percent": 30, "width_of_hyperbolic_range_eV": 0.0, "absorption_of_a_small_sphere_in_water_um2_per_um3": {"400 to 700 nm": 19, "700 to 1350 nm": 6.4}, "mean_interband_ε2_from_800_to_2500_nm": 37}, "ground_state": {"method": "r²SCAN", "program": "dft", "energy_above_hull_meV_per_atom": 0, "magnetic_order": "none"}, "notes_on_the_results": {"notes": ["The free electrons' plasma energy is 4.34 eV (3.9 across c and 5.0 along c). The plasmon is given for light polarised along c, where the crystal conducts best. That polarisation's ε₁ first rises through zero at 2.60 eV, but with an ε₂ of 9.7 that is too damped to count as a plasmon. The lowest zero that is sharp, or has little loss, is the plasmon at 11.49 eV.", "Up to 8 eV, the mean ε₂ of the transitions between bands has a local peak of 14 at 3.8 eV. For light polarised along c, the ε₂ of the transitions between bands is already over 1 at 0.3 eV, the lowest energy that is looked at, so no onset is given. A clear window, in which it stays under 1 just above the plasmon, is looked for only where the plasmon lies under 5 eV.", "At 633 nm, depending on the polarisation, it reflects 52% across c and 57% along c, a contrast of 6 points by the unrounded values.", "The absorption of a small sphere of it in water has no strong, clear peak between 0.5 and 5 eV, but rises to 54 μm² per μm³ by 5 eV. The sphere's plasmon needs ε₁ near −3.5 and a small ε₂.", "From 3.90 eV to 4.03 eV, ε₁ is negative for one polarisation and positive for another, and that is the widest of several such stretches. But to count as hyperbolic it has to be larger in size than ε₂ in both, and no such range is 0.05 eV wide. Within that stretch it comes nearest at 4.00 eV, where ε is −0.15 + 13i across c and 0.05 + 13i along c."]}, "run_times": {"this_property": ["r²SCAN single point with independent-particle optics (8 atoms, 392 k-points, 82 empty bands): 16 min on 4 vCPUs (AMD EPYC)."]}}